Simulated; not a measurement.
{"formula": "C13H12N2O4", "space_group": "P2_1", "property": "relaxed structure and formation energy", "method": {"name": "r²SCAN+rVV10", "program": "dft", "known_error": "On molecular and organic crystals with hydrogen in our tests, none with a Hubbard U, it put 14 formation energies 0.1 eV per atom below their measured enthalpies, and made volumes 5% too small, on average. Its competing phases and elements may have used any of our builds. Put on one zero, their energies agreed within 0.13 meV per atom in nine of ten, but about one magnetic run in fifty ended in another state."}, "notes": ["The hull is built from a list of measured and predicted phases of these elements, in the same method. Most of those were relaxed by a learned potential and then loosely by DFT, which in a few left the potential's cell as it was.", "The formation energy leaves out zero-point energy, which matters with so much hydrogen.", "The cohesive energy is relative to free atoms, and not to free molecules.", "An organic compound can lie far above the hull and still keep, since its bonds change only over high barriers.", "The groups are judged by their atoms' distances, and leave out bonds to metals.", "A label such as C1 counts that element's sites, in the structure's order.", "The formation energy is relative to graphite, H₂ molecules, O₂ molecules and N₂ molecules.", "Our list of phases has no other structure of this formula, so none was compared.", "In a crystal of molecules, the gap in r²SCAN+rVV10 was typically 35 to 45% narrower than by G₀W₀ in our tests."], "caution": "Some of these results are doubtful; see the notes after them.", "structure": {"cell": {"a": 3.732, "b": 7.327, "c": 20.554, "beta": 92.45}, "sites": [["C", "2a", 0.0102, 0, 0.4025], ["C", "2a", 0.0633, 0.8641, 0.1681], ["C", "2a", 0.0872, 0.5926, 0.6544], ["C", "2a", 0.0714, 0.1072, 0.0906], ["C", "2a", 0.1125, 0.8625, 0.2849], ["C", "2a", 0.1195, 0.5002, 0.9551], ["C", "2a", 0.13, 0.2543, 0.8768], ["C", "2a", 0.166, 0.8299, 0.3935], ["C", "2a", 0.1645, 0.0398, 0.1521], ["C", "2a", 0.2204, 0.3258, 0.9385], ["C", "2a", 0.2367, 0.0681, 0.8609], ["C", "2a", 0.2834, 0.8624, 0.708], ["C", "2a", 0.4244, 0.558, 0.4364], ["H", "2a", 0.0275, 0.5583, 0.55], ["H", "2a", 0.0219, 0.8946, 0.7266], ["H", "2a", 0.1877, 0.5521, 1.0034], ["H", "2a", 0.1561, 0.2438, 0.0785], ["H", "2a", 0.1107, 0.0105, 0.816], ["H", "2a", 0.2365, 0.4668, 0.4105], ["H", "2a", 0.3226, 0.1209, 0.1865], ["H", "2a", 0.3717, 0.2401, 0.9727], ["H", "2a", 0.3361, 0.0723, 0.5914], ["H", "2a", 0.42, 0.987, 0.6944], ["H", "2a", 0.4923, 0.5048, 0.4846], ["H", "2a", 0.4412, 0.7867, 0.7447], ["O", "2a", 0.1692, 0.7824, 0.2269], ["O", "2a", 0.2364, 0.7573, 0.6491], ["O", "2a", 0.2638, 0.7336, 0.4467], ["O", "2a", 0.4497, -0.0221, 0.894], ["N", "2a", 0.0397, 0.5251, 0.7138], ["N", "2a", 0.2213, 0.759, 0.335]], "relaxed_in": "r²SCAN+rVV10", "before_relaxation": {"source": "a measured one from the Crystallography Open Database", "space_group": "P2_1", "cell": {"a": 3.992, "b": 7.367, "c": 20.885, "beta": 94.87}, "sites": [["C", "2a", 0.007, 0, 0.399], ["C", "2a", 0.0581, 0.8757, 0.1696], ["C", "2a", 0.0929, 0.5915, 0.6565], ["C", "2a", 0.0936, 0.1172, 0.0953], ["C", "2a", 0.0977, 0.8662, 0.285], ["C", "2a", 0.1033, 0.5217, 0.9499], ["C", "2a", 0.1421, 0.2763, 0.8757], ["C", "2a", 0.1539, 0.8341, 0.3914], ["C", "2a", 0.1771, 0.0445, 0.1549], ["C", "2a", 0.2202, 0.3539, 0.9358], ["C", "2a", 0.2647, 0.0963, 0.8618], ["C", "2a", 0.3137, 0.8574, 0.7088], ["C", "2a", 0.403, 0.5656, 0.4369], ["H", "2a", 0.023, 0.5477, 0.5607], ["H", "2a", 0.1113, 0.8804, 0.7292], ["H", "2a", 0.1574, 0.5716, 0.9904], ["H", "2a", 0.171, 0.2321, 0.0854], ["H", "2a", 0.1889, 0.0446, 0.8226], ["H", "2a", 0.2493, 0.4881, 0.4119], ["H", "2a", 0.3136, 0.1089, 0.1852], ["H", "2a", 0.3541, 0.2904, 0.9668], ["H", "2a", 0.3959, 0.0804, 0.5847], ["H", "2a", 0.414, 0.9706, 0.698], ["H", "2a", 0.4582, 0.5119, 0.4784], ["H", "2a", 0.4683, 0.7905, 0.7375], ["O", "2a", 0.1547, 0.7892, 0.228], ["O", "2a", 0.2359, 0.7546, 0.6517], ["O", "2a", 0.25, 0.739, 0.4446], ["O", "2a", 0.4553, 0.0092, 0.8967], ["N", "2a", 0.0511, 0.5258, 0.715], ["N", "2a", 0.2045, 0.7636, 0.3342]]}}, "values": {"formation_energy_eV_per_atom": -0.224, "energy_above_hull_meV_per_atom": 267, "cohesive_energy_eV_per_atom": 5.04, "band_gap_eV": 3.01, "gap_is_direct": true, "least_direct_gap_eV": 3.01, "density_g_per_cm3": 1.54, "volume_Å3_per_atom": 9.06, "magnetic_order": "none", "covalent_groups_of_non_metals_per_formula_unit": {"C13H12N2O4": 1}, "dimensions_of_bonding": 0, "is_polar": true, "nearest_neighbours_Å": {"C–H": 1.08, "C–O": 1.22, "C–N": 1.32, "C–C": 1.38}, "neighbours": {"C1, C4, C6, C9 and C10": "1 H at 1.08 Å and 2 C at 1.38 to 1.40 Å (C–C–C 115 to 121°)", "C2": "2 C at 1.38 and 1.40 Å and 1 O at 1.39 Å", "C3 and C8": "1 N at 1.33 to 1.34 Å, 1 O at 1.34 Å and 1 C at 1.39 Å", "C5": "2 N at 1.32 and 1.33 Å and 1 O at 1.35 Å", "C7": "3 C (2 at 1.40 and 1 at 1.46 Å)", "C11": "1 H at 1.10 Å, 1 O at 1.22 Å and 1 C at 1.46 Å (O–C–C 124°)", "C12 and C13": "3 H at 1.09 Å and 1 O at 1.44 Å", "H1, H2, H3, H4, H5, H6, H7, H8, H9, H10, H11 and H12": "1 C at 1.08 to 1.10 Å", "O1, O2 and O3": "2 C at 1.34 to 1.44 Å (117 to 122° apart)", "O4": "1 C at 1.22 Å", "N1 and N2": "2 C at 1.32 to 1.34 Å (115° apart)"}, "lowest_mixture_of_other_formulas": [{"formula": "C", "share_of_atoms": 0.403}, {"formula": "(NH4)2CO3·H2O", "space_group": "Pnma", "share_of_atoms": 0.274, "formation_energy_eV_per_atom": -0.855, "structure_is_from": "OQMD"}, {"formula": "NH3·H2O", "space_group": "Pbca", "share_of_atoms": 0.226, "formation_energy_eV_per_atom": -0.675}, {"formula": "H2O", "space_group": "R-3", "share_of_atoms": 0.097, "formation_energy_eV_per_atom": -1.067, "structure_is_from": "the Materials Project"}], "energy_above_that_mixture_meV_per_atom": 267}, "measured": ["Measured at an unlisted temperature: a = 3.992 Å, b = 7.367 Å, c = 20.885 Å and β = 94.87° (He et al., Acta Crystallographica E, 2012; COD 2233631). The relaxed volume is 8.2% smaller. In the measured cell, the relaxed fractional coordinates put every atom but H within 0.18 Å of its measured place, and every H within 0.40 Å. A measured place of H is often rough, above all where it was found with X-rays, which hardly see H and put it too near the atom that it is bonded to."], "notes_on_the_results": {"notes": ["DFT reaches this structure both by itself and after a learned potential has taken the relaxation's first steps. No distortion of lower symmetry was looked for, except any that an order of spins or orbitals brings, so the crystal may be unstable against one.", "Its volume ends 8% smaller and its cell's a ends 7% shorter than in the measured structure from which it began. The calculation leaves out thermal and zero-point expansion.", "The strongest bonds, judged by their lengths, form separate C₁₃H₁₂O₄N₂ groups, and the shortest contact between those is H–H at 2.04 Å. Between atoms other than H it is C–O at 3.11 Å.", "No moments survive from a start with parallel spins.", "The band gap is direct, at a point near k = (0, 0.4, 0). Here k is in the reciprocal axes of the conventional cell."]}, "run_times": {"relaxation_and_ground_state": ["The learned potential PET-MAD, first guess at the structure, which DFT may not use (62 atoms): 44 s on 4 vCPUs (AMD EPYC).", "r²SCAN+rVV10 single point, 2 runs (62 atoms, 18 k-points, spin-polarised): 15 to 24 s each on 16 vCPUs (AMD EPYC).", "r²SCAN+rVV10 relaxation, 5 runs (62 atoms): from 13 s (18 k-points, 2 steps) to 56 s (15 k-points, 13 steps) on 16 vCPUs, summing to 2.4 min.", "r²SCAN+rVV10 single point with band energies, 2 runs (62 atoms, 18 k-points): 14 s (bands at 12 k-points) and 32 s (bands at 64 k-points) on 16 vCPUs (AMD EPYC).", "Together these used 64 vCPU-minutes."]}}